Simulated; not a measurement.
{"formula": "BaNiRhAs2", "space_group": "I-4m2", "property": "electric field gradients and quadrupole couplings", "method": {"name": "r²SCAN", "program": "our DFT code", "known_error": "In our tests on 74 crystals, 83 quadrupole couplings of various elements lay typically 10% from the measured ones, and within 25% four times in five, though small ones can be far off."}, "notes": ["The gradients are for atoms at rest. Vzz is the tensor's principal value of largest size. A coupling is the size of eQVzz/h, for the isotope's tabulated quadrupole moment Q (Stone, IAEA, INDC(NDS)-0833, 2021).", "The gradient at Ni is less sure than the known error says. In our repeats of gradients over 0.3 × 10²¹ V/m² that passed our other checks, our DFT code's and VASP's sizes differed by over a quarter at 17 of 48 sites of Ni and 12 of 44 of Ir, against 4% of all others."], "caution": "Some of these results are doubtful; see the notes after them.", "structure": {"cell": {"a": 4.111, "c": 12.417}, "sites": [["Ba", "2a", 0, 0, 0], ["Ni", "2c", 0, 0.5, 0.25], ["Rh", "2d", 0, 0.5, 0.75], ["As", "4e", 0, 0, 0.3497]], "relaxed_in": "r²SCAN", "starting_structure": "a calculated one from the Open Quantum Materials Database"}, "values": {"sites": {"Ba": {"Vzz_1e21_V_per_m2": -6.61, "asymmetry": 0.0, "isotope": "137Ba", "quadrupole_coupling_size_MHz": 37.7, "highest_NQR_line_MHz": 18.9}, "Ni": {"Vzz_1e21_V_per_m2": 1.64, "asymmetry": 0.0, "isotope": "61Ni", "quadrupole_coupling_size_MHz": 6.42, "highest_NQR_line_MHz": 3.21}, "Rh": {"Vzz_1e21_V_per_m2": 2.1, "asymmetry": 0.0}, "As": {"Vzz_1e21_V_per_m2": 1.01, "asymmetry": 0.33, "Vzz_axis": "along c", "isotope": "75As", "quadrupole_coupling_size_MHz": 7.6, "highest_NQR_line_MHz": 3.87}}}, "ground_state": {"method": "r²SCAN", "program": "our DFT code", "energy_above_hull_meV_per_atom": 43, "magnetic_order": "none"}, "notes_on_the_results": {"notes": ["By Löwdin's projections, As's p orbital along the axis of Vzz holds 1.22 electrons, and the two across it 1.24 each on average. These counts move charge from anions to cations, so they compare only between sites with like neighbours, and to about 0.03 electron. In our tests an imbalance of under 0.2 electron followed the gradient poorly.", "At Ba, Ni and Rh, a coarser mesh of k-points may change the gradient by up to a quarter, or by 0.04 × 10²¹ V/m² where it is small."]}, "run_times": {"this_property": ["Our DFT code, r²SCAN single point with electric field gradients, 2 runs (5 atoms): 39 s (1,944 k-points) and 73 s (4,000 k-points) on 4 vCPUs (AMD EPYC).", "Our DFT code, r²SCAN single point (5 atoms, 800 k-points): 22 s on 4 vCPUs (AMD EPYC).", "Together these used 8.9 vCPU-minutes."]}}